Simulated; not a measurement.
{"formula": "Sr3BiN", "space_group": "P6_3/mmc", "property": "electronic permittivity and Born charges", "method": {"name": "HSE06 perturbation theory, with the ions held, on the structure from r²SCAN+rVV10", "program": "dft", "known_error": "In our tests of HSE06 on 19 crystals without moments, the electronic permittivity was typically 2% from the measured one, and at worst 35% too low."}, "notes": ["The indices and the reflectance, at normal incidence, hold well below the gap and above the vibrations, and the polarisability is by Clausius and Mossotti's relation. A single permittivity is a mean over directions, and the single index and the reflectance follow from the mean electronic permittivity. The principal indices are listed lowest first, and the birefringence is their spread.", "Tensors have x along a and y in the plane of a and b, and a Born tensor is that of the atom at its site's listed position, with a row for each direction of the field.", "The structure's stability wasn't tested in HSE06.", "The values leave out spin–orbit coupling.", "The remaining notes are on the crystal's structure and ground state.", "Without spin–orbit coupling, the gap in r²SCAN+rVV10 of a compound of Pb, Bi or Po can be far wider than the real one, as it is in PbTe and Bi₂Te₃.", "With spin–orbit coupling a gap in r²SCAN+rVV10 is usually too narrow, so it needn't be nearer the real one than the gap without."], "caution": "Some of these results are doubtful; see the notes after them.", "structure": {"cell": {"a": 7.279, "c": 6.34}, "sites": [["Sr", "6h", 0.8455, 0.691, 0.25], ["Bi", "2c", "1/3", "2/3", 0.25], ["N", "2a", 0, 0, 0]], "relaxed_in": "r²SCAN+rVV10", "starting_structure": "a calculated one from the Alexandria database"}, "values": {"electronic_permittivity": 8.9, "refractive_index": 2.98, "principal_refractive_indices": [2.925, 2.925, 3.096], "birefringence": 0.171, "reflectance_below_the_gap": 0.248, "electronic_polarisability_Å3_per_formula_unit": 25.2, "electronic_permittivity_tensor": [[8.55, 0, 0], [0, 8.55, 0], [0, 0, 9.59]], "born_charges_e": [{"site": "Sr", "mean": 2.41, "tensor": [[2.31, 0, 0], [0, 2.31, 0], [0, 0, 2.61]]}, {"site": "Bi", "mean": -3.09, "tensor": [[-3.0, 0, 0], [0, -3.0, 0], [0, 0, -3.27]]}, {"site": "N", "mean": -4.15, "tensor": [[-3.93, 0, 0], [0, -3.93, 0], [0, 0, -4.58]]}]}, "ground_state": {"method": "r²SCAN+rVV10", "program": "dft", "energy_above_hull_meV_per_atom": 19, "magnetic_order": "none"}, "notes_on_the_results": {"notes": ["Where the gap without exact exchange is narrow or closed, as it is here, HSE06's electronic permittivity can be far off.", "The remaining notes are on the crystal's structure and ground state.", "The crystal lies 19 meV per atom above another structure of this formula, one from the Materials Project in space group Pm-3m."]}, "run_times": {"this_property": ["HSE06 single point (10 atoms, 36 k-points): 13 s on 16 vCPUs (Intel Xeon).", "HSE06 DFPT permittivity and Born charges with their ground state (10 atoms, 36 k-points, 8×8×8 non-uniform k-mesh for the field's response in a reduced basis, 2×2×2 k-mesh for the exact exchange in that response): 10 min on 32 vCPUs (Intel Xeon).", "Together these used 5.6 vCPU-hours."]}}